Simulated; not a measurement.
{"formula": "Fe3Al5O12", "space_group": "C2/m", "property": "band gap and magnetic moments under pressure", "method": {"name": "r²SCAN+U (U = 2.5 eV on Fe), from cells of slightly less and more volume with the shape and atoms relaxed, at 0 K", "program": "dft", "known_error": "In our tests of r²SCAN on nine mostly stiff crystals without moments, the gap's dE/d ln V was on average 1.0 eV from the measured one and its dE/dP 7 meV per GPa, though a soft crystal's error per GPa can be many times that, and those tests say nothing of a magnet's slopes."}, "notes": ["The remaining notes are on the crystal's structure and ground state.", "In our tests on oxides, the gap in r²SCAN with a U missed measured ones by 0.5 eV on average, and was about as often too wide as too narrow.", "r²SCAN+U can choose the wrong magnetic order, or give one to a crystal that really has none."], "structure": {"cell": {"a": 9.913, "b": 5.716, "c": 13.953, "beta": 90.22}, "sites": [["Fe", "4i", 0.0046, 0, 0.1208], ["Fe", "4i", 0.3294, 0, 0.2063], ["Fe", "4i", 0.3338, 0, 0.4537], ["Al", "4e", 0.25, 0.25, 0], ["Al", "4i", 0.1649, 0, 0.6643], ["Al", "4i", 0.3403, 0, 0.8385], ["Al", "8j", 0.0818, 0.2465, 0.336], ["O", "4i", 0.0005, 0, 0.7401], ["O", "4i", 0.1617, 0, 0.4002], ["O", "4i", 0.1817, 0, 0.9209], ["O", "4i", 0.322, 0, 0.0756], ["O", "4i", 0.3342, 0, 0.595], ["O", "4i", 0.4834, 0, 0.7488], ["O", "8j", 0.0806, 0.2422, 0.5998], ["O", "8j", 0.1026, 0.259, 0.0848], ["O", "8j", 0.2402, 0.2803, 0.2529]], "relaxed_in": "r²SCAN+U (U = 2.5 eV on Fe)", "starting_structure": "a calculated one from the Alexandria database"}, "values": {"gap_slope_with_pressure_meV_per_GPa": 9.0, "gap_slope_with_log_volume_eV": -1.76, "least_direct_gap_slope_with_log_volume_eV": null, "log_moment_slope_with_log_volume": 0.03, "hydrostatic_bulk_modulus_GPa": 196}, "ground_state": {"method": "r²SCAN+U", "program": "dft", "energy_above_hull_meV_per_atom": 62, "band_gap_eV": 2.49, "magnetic_order": "antiferromagnetic"}, "notes_on_the_results": {"notes": ["With 2% less and more volume (steps of 0.02 in ln V), and the shape and atoms relaxed, in the same magnetic order, the pressure changes by +4.07 and −3.75 GPa, which is a bulk modulus of 196 GPa. Each 1% of volume changes a by 0.32%, b by 0.31% and c by 0.37%, and the angles too.", "The r²SCAN+U gap changes by +35 meV when squeezed and by −35 meV when stretched, so dE/d ln V is −1.76 eV and dE/dP is 9.0 meV per GPa.", "The least direct gap is given no slope, since the cell folds the bands of a smaller one.", "The integral of the spin density's size, which is 0.74 μB per atom, changes by −0.06% when squeezed and by +0.06% when stretched, so d ln m/d ln V is 0.03."]}, "run_times": {"this_property": ["r²SCAN+U relaxation in a fixed cell, 7 runs (80 atoms, 48 k-points, spin-polarised): from 89 s (4 steps) to 6.1 min (5 steps) on 16 vCPUs, summing to 23 min.", "r²SCAN+U single point with band energies, 3 runs (80 atoms, 48 k-points, spin-polarised): from 2.0 min to 2.7 min (both of those: bands at 39 k-points) on 16 vCPUs (Intel Xeon), summing to 7.0 min.", "Together these used 8.1 vCPU-hours."]}}